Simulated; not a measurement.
{"formula": "SrPH", "space_group": "P2_1/m", "property": "Bader charges", "method": {"name": "r²SCAN, with Bader's analysis of the density", "program": "our DFT code", "known_error": "In our tests on over 100 crystals, our DFT code's and VASP's mean charges of an element differed by 0.01 e in the median, and by about 0.3 e at most, in perchlorates, where our DFT code's match a calculation with all the electrons."}, "notes": ["A Bader charge is not an oxidation state: in a salt it's usually smaller, and in an alloy it also counts how the atoms share the space.", "Our own script averages the atoms' charges, and gives any maximum of the density on a bond between two like atoms of a non-metal or metalloid to those atoms."], "values": {"mean_charges_e": {"Sr": 1.49, "P": -0.89, "H": -0.6}, "mean_basin_volumes_Å3": {"Sr": 19.8, "P": 35.0, "H": 8.2}}, "structure": {"cell": {"a": 4.287, "b": 4.669, "c": 6.334, "beta": 97.01}, "sites": [["Sr", "2e", 0.2491, 0.25, 0.2489], ["P", "2e", 0.2579, 0.25, 0.7551], ["H", "2e", 0.9689, 0.25, 0.6131]], "relaxed_in": "r²SCAN", "starting_structure": "a calculated one from the Alexandria database"}, "ground_state": {"method": "r²SCAN", "program": "our DFT code", "energy_above_hull_meV_per_atom": 0, "magnetic_order": "none"}, "notes_on_the_results": {"notes": ["The remaining notes are on the crystal's structure and ground state.", "At its size, the gap in r²SCAN is typically 20 to 40% too narrow, by our tests, and can be under half the real one."]}, "run_times": {"this_property": ["Our DFT code, r²SCAN single point with Bader charges (6 atoms, 280 k-points): 15 s on 4 vCPUs (Intel Xeon)."]}}